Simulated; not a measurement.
{"formula": "CsTlSiTe2S", "space_group": "C2/m", "property": "effective masses", "method": {"name": "r²SCAN+rVV10 without spin–orbit coupling or phonons, as the bare bands' conductivity masses, averaged over each edge's carriers at 300 K", "program": "The DFT code and BoltzTraP2 26.3.1", "known_error": "In our tests against HSE06 with spin–orbit coupling, r²SCAN's mean masses were 8% off for the electrons of 12 semiconductors and 13% off for the holes of nine, which were mostly too light."}, "notes": ["A carrier's mass is the harmonic mean over directions.", "The distance to the next band is the least at one k-point, among the states within 0.1 eV of the edge.", "Spin–orbit coupling on its heavy atoms can change the masses markedly.", "Coordinates of k are in the reciprocal axes of the conventional cell.", "The remaining notes are on the crystal's structure and ground state.", "The gap in r²SCAN+rVV10 is typically 20 to 30% too narrow, by our tests.", "With spin–orbit coupling a gap in r²SCAN+rVV10 is usually too narrow, so it needn't be nearer the real one than the gap without."], "structure": {"cell": {"a": 14.561, "b": 7.222, "c": 10.76, "beta": 130.42}, "sites": [["Cs", "4i", 0.2437, 0, 0.8602], ["Tl", "4i", 0.3962, 0, 0.6305], ["Si", "4i", 0.1075, 0, 0.176], ["Te", "4i", 0.1004, 0, 0.3984], ["Te", "4i", 0.3163, 0, 0.2781], ["S", "4g", 0, 0.2234, 0]], "relaxed_in": "r²SCAN+rVV10", "starting_structure": "a calculated one from the Open Quantum Materials Database"}, "values": {"electron_mass_mₑ": 0.61, "electron_masses_by_direction_mₑ": {"at 8° from a": 0.31, "at 8° from the normal to the ab plane": 0.71, "along b": 3.3}, "electron_density_of_states_mass_mₑ": 1.3, "effective_density_of_conduction_states_at_300_K_per_cm3": 3.5e+19, "conduction_bottom_at": "near k = (1, 0.25, 0)", "distance_to_the_next_conduction_band_eV": 0.37, "hole_mass_mₑ": 1.1, "hole_masses_by_direction_mₑ": {"along b": 0.41, "at 7° from a": 6.0, "at 7° from the normal to the ab plane": 11}, "hole_density_of_states_mass_mₑ": 4.5, "effective_density_of_valence_states_at_300_K_per_cm3": 2.4e+20, "valence_top_at": "near k = (0.87, 0.47, −0.49)", "distance_to_the_next_valence_band_eV": 0.0}, "ground_state": {"method": "r²SCAN+rVV10", "program": "dft", "energy_above_hull_meV_per_atom": 7, "magnetic_order": "none"}, "run_times": {"this_property": ["r²SCAN+rVV10 single point with band energies, 6 runs (12 atoms, 24 k-points): from 12 s (bands at 46 k-points) to 34 s (bands at 320 k-points) on 16 vCPUs, summing to 2.3 min.", "r²SCAN+rVV10 single point with band energies (12 atoms, 24 k-points, bands at 2 k-points): 14 s on 4 vCPUs (Intel Xeon).", "BoltzTraP2, band interpolation and Boltzmann transport (12 atoms, 6 bands, 809 irreducible k-points): 30 s on 4 vCPUs (AMD EPYC).", "Together these used 40 vCPU-minutes."]}}